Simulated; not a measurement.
{"formula": "HfZrGe2", "space_group": "Pmc2_1", "property": "plasma frequency and Fermi velocity", "method": {"name": "r²SCAN", "program": "The DFT code and BoltzTraP2 26.3.1", "known_error": "In our tests on 28 metals, its plasma frequencies missed the measured ones by 13% in the median and were mostly too high, most of all in the magnets Fe and FeSn, at 1.7 and 2.6 times the measured."}, "notes": ["BoltzTraP2 interpolated the bands from 4200 irreducible k-points. The sums over the Fermi surface are at 300 K, without spin–orbit coupling. The plasma frequency is Drude's, unscreened. All electrons are taken to have one mean free path λ, which isn't calculated. Correlations that make electrons heavier are left out."], "structure": {"cell": {"a": 3.912, "b": 5.371, "c": 7.033}, "sites": [["Hf", "2a", 0, 0.1166, 0], ["Zr", "2b", 0.5, 0.3822, 0.3543], ["Ge", "2a", 0, 0.4049, 0.6289], ["Ge", "2b", 0.5, 0.0956, 0.7254]], "relaxed_in": "r²SCAN", "starting_structure": "a calculated one from the Alexandria database"}, "values": {"plasma_frequency_eV": 2.4, "rms_fermi_velocity_1e5_m_per_s": 5.0, "resistivity_times_mean_free_path_1e-16_ohm_m2": 44.8, "lowest_plasma_frequency_eV": 2.34, "highest_plasma_frequency_eV": 2.46, "resistivity_times_mean_free_path_along_best_axis_1e-16_ohm_m2": 43.6, "resistivity_times_mean_free_path_along_worst_axis_1e-16_ohm_m2": 47.2}, "ground_state": {"method": "r²SCAN", "program": "dft", "energy_above_hull_meV_per_atom": 15, "magnetic_order": "none"}, "notes_on_the_results": {"notes": ["The plasma frequency is 2.46 eV along b, 2.39 along a and 2.34 along c, with a root mean square of 2.40. On their own k-mesh, these sums have 0.16 states per eV and atom at the Fermi level.", "The resistivity times λ is 43.6 × 10⁻¹⁶ Ω m² along a, 43.9 along b and 47.2 along c, with a harmonic mean of 44.8."]}, "run_times": {"this_property": ["r²SCAN single point with band energies (8 atoms, 280 k-points, bands at 100 k-points): 29 s on 4 vCPUs (AMD EPYC).", "r²SCAN single point with band energies, 9 runs (8 atoms, 280 k-points): from 16 s (bands at 240 k-points) to 56 s (bands at 2,100 k-points) on 16 vCPUs (AMD EPYC), summing to 4.7 min.", "BoltzTraP2, band interpolation and Boltzmann transport, 4 runs (8 atoms, 4 bands): from 5 s (100 irreducible k-points) to 18 s (1,512 irreducible k-points) on 4 vCPUs (AMD EPYC), summing to 37 s.", "BoltzTraP2, band interpolation and Boltzmann transport (8 atoms, 4 bands, 4,200 irreducible k-points): 58 s on 32 vCPUs (AMD EPYC).", "Together these used 1.8 vCPU-hours."]}}